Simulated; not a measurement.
{"formula": "ScHfNi2", "space_group": "Amm2", "property": "relaxed structure and formation energy", "method": {"name": "r²SCAN", "program": "dft", "known_error": "On alloys and other crystals with few anions or none in our tests, it missed measured formation enthalpies by 0.05 eV per atom and volumes by 1.5% on average. Its competing phases and elements may have used any of our builds. Put on one zero, their energies agreed within 0.13 meV per atom in nine of ten, but about one magnetic run in fifty ended in another state."}, "notes": ["A learned potential took the relaxation's first steps, and DFT finished it. No distortion of lower symmetry was looked for, except any that an order of spins or orbitals brings, so the crystal may be unstable against one.", "The values with spin–orbit coupling rest on a further run, with no atom moved. All the others leave it out.", "The hull is built from a list of measured and predicted phases of these elements, in the same method. Most of those were relaxed by a learned potential and then loosely by DFT, which in a few left the potential's cell as it was.", "In our tests the cohesive energies of 22 transition metals missed by 0.4 eV per atom on average, and a compound carries its elements' errors in proportion.", "The states at the Fermi level are averaged over about 0.1 eV.", "A label such as Ni1 counts that element's sites, in the structure's order.", "The formation energy is relative to hcp Sc (ferromagnetic in r²SCAN, unlike the real metal; the moments lower that metal by about 40 meV per Sc atom), hcp Hf and ferromagnetic fcc Ni."], "caution": "Some of these results are doubtful; see the notes after them.", "values": {"formation_energy_eV_per_atom": -0.468, "energy_above_hull_meV_per_atom": 15, "cohesive_energy_eV_per_atom": 5.39, "band_gap_eV": 0.0, "states_at_fermi_level_per_eV_per_atom": 0.57, "unenhanced_sommerfeld_coefficient_mJ_per_K2_per_mol_of_atoms": 1.34, "density_g_per_cm3": 8.8, "volume_Å3_per_atom": 16.07, "magnetic_order": "none", "formation_energy_with_spin_orbit_eV_per_atom": -0.472, "band_gap_with_spin_orbit_eV": 0.0, "states_at_fermi_level_with_spin_orbit_per_eV_per_atom": 0.58, "dimensions_of_bonding": 3, "is_polar": true, "nearest_neighbours_Å": {"Ni–Ni": 2.59, "Sc–Ni": 2.62, "Hf–Ni": 2.63}, "neighbours": {"Sc": "7 Ni (1 at 2.62, 2 at 2.66 and 4 at 2.71 Å), 2 Sc at 3.26 Å and 6 Hf at 3.37 Å", "Hf": "7 Ni (2 at 2.63, 1 at 2.66 and 4 at 2.70 Å), 2 Hf at 3.26 Å and 6 Sc at 3.37 Å", "Ni1": "2 Ni at 2.59 Å, 3 Sc (1 at 2.62 and 2 at 2.66 Å) and 4 Hf at 2.70 Å", "Ni2": "2 Ni at 2.59 Å, 3 Hf (2 at 2.63 and 1 at 2.66 Å) and 4 Sc at 2.71 Å"}, "lowest_mixture_of_other_formulas": [{"formula": "HfNi", "space_group": "Cmcm", "share_of_atoms": 0.5, "formation_energy_eV_per_atom": -0.5, "structure_is_from": "the Materials Project"}, {"formula": "ScNi", "space_group": "Pm-3m", "share_of_atoms": 0.5, "formation_energy_eV_per_atom": -0.466, "structure_is_from": "the Materials Project"}], "energy_above_that_mixture_meV_per_atom": 15}, "structure": {"cell": {"a": 4.175, "b": 3.26, "c": 9.447}, "sites": [["Sc", "2a", 0, 0, 0], ["Hf", "2b", 0.5, 0, 0.2795], ["Ni", "2a", 0, 0, 0.7224], ["Ni", "2b", 0.5, 0, 0.5609]], "relaxed_in": "r²SCAN", "before_relaxation": {"source": "a calculated one from the Alexandria database", "space_group": "Amm2", "cell": {"a": 4.189, "b": 3.304, "c": 9.479}, "sites": [["Sc", "2a", 0, 0, 0], ["Hf", "2b", 0.5, 0, 0.2802], ["Ni", "2a", 0, 0, 0.7232], ["Ni", "2b", 0.5, 0, 0.5612]]}}, "notes_on_the_results": {"notes": ["Learned potentials relaxed some other structures of this formula and put them higher, and DFT didn't calculate them, so one may still be lower. The nearest is in space group Fm-3m, and is estimated to lie about 35 meV per atom higher.", "The relaxed crystal is itself among the listed phases, one from Alexandria.", "No lower state came from starting with parallel or opposed spins."]}, "run_times": {"relaxation_and_ground_state": ["The learned potential PET-OMat, first guess at the structure, which DFT may not use (4 atoms): 12 s on 4 vCPUs (AMD EPYC).", "r²SCAN single point, 12 runs: from 9 s (4 atoms, 480 k-points, light settings) to 55 s (8 atoms, 270 k-points, spin-polarised, light settings) on 4 vCPUs (AMD EPYC), summing to 4.7 min.", "r²SCAN relaxation (4 atoms, 576 k-points, 6 steps): 31 s on 4 vCPUs (AMD EPYC).", "r²SCAN relaxation (4 atoms, 3,300 k-points, 5 steps): 25 s on 16 vCPUs (AMD EPYC).", "r²SCAN single point with band energies (4 atoms, 756 k-points, bands at 532 k-points): 28 s on 4 vCPUs (AMD EPYC).", "r²SCAN single point with density of states (4 atoms, 2,520 k-points): 48 s on 4 vCPUs (AMD EPYC).", "r²SCAN+SOC single point with density of states (4 atoms, 2,520 k-points): 45 s on 16 vCPUs (AMD EPYC).", "Together these used 45 vCPU-minutes."]}}